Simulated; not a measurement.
{"formula": "Li2W2O7", "space_group": "P-1", "property": "point defect", "of": {"defect": "W vacancy", "site_is_one_of": [["W", "2i", 0.1873, 0.9507, 0.8354], ["W", "2i", 0.3017, 0.7466, 0.3221]]}, "method": {"name": "r²SCAN supercell at one k-point, searched from several starting structures in PBEsol, corrected for its size, and set against HSE06's band edges", "program": "VASP 6.6.1, with our DFT code for the band edges and the permittivity, and pydefect 0.10.1 for the correction"}, "notes": ["Charges from +2 to −6 were calculated, in a supercell of 88 atoms whose images lie 9.6 Å apart. There, at one mean-value k-point, away from Γ, VASP relaxed 86 defect structures with PBEsol, and then, with r²SCAN, the best at each charge that the defect held. A relaxation stops, often at its first step in the second functional, once it is predicted to gain under 4 meV more in the first or 8 meV in the second, and that gain is counted. One that runs out of steps may have up to 50 meV left. The size correction (after Kumagai and Oba) uses a static permittivity of 5.9 to 11.6 by axis.", "The band edges are HSE06's, by our DFT code, 5.1 eV apart. Aligned by the mean electrostatic potential, HSE06's valence-band top lies 0.71 eV below r²SCAN's, and its conduction-band bottom 0.43 eV above r²SCAN's, whose gap is 3.96 eV with the supercell's settings. These values leave out spin–orbit coupling, which narrows the ground state's gap by 0.03 eV. Unless it is said below, a deep level stays put while those edges move, so its depth changes by that edge's shift.", "The remaining notes are on the crystal's structure and ground state.", "In a wide-gap oxide of Ti, V, Nb, Ta, Mo or W, the gap in r²SCAN is typically 0 to 15% below the measured edge of absorption, by our tests."], "caution": "Some of these results are doubtful; see the notes after them.", "structure": {"cell": {"a": 5.06, "b": 7.049, "c": 8.33, "alpha": 69.66, "beta": 77.44, "gamma": 84.82}, "sites": [["Li", "2i", 0.3093, 0.2394, 0.4046], ["Li", "2i", 0.1409, 0.5024, 0.7666], ["W", "2i", 0.1873, 0.9507, 0.8354], ["W", "2i", 0.3017, 0.7466, 0.3221], ["O", "2i", 0.0497, 0.1063, 0.6323], ["O", "2i", 0.0799, 0.7118, 0.8679], ["O", "2i", 0.1801, 0.9144, 0.0749], ["O", "2i", 0.1789, 0.5217, 0.3201], ["O", "2i", 0.3553, 0.6868, 0.5362], ["O", "2i", 0.3529, 0.2522, 0.7999], ["O", "2i", 0.4607, 0.0623, 0.266]], "relaxed_in": "r²SCAN", "starting_structure": "a calculated one from the Materials Project"}, "values": {"stable_charges": null, "transition_levels": null}, "ground_state": {"method": "r²SCAN", "program": "our DFT code", "energy_above_hull_meV_per_atom": 0, "magnetic_order": "none"}, "notes_on_the_results": {"notes": ["The defect's levels aren't settled, since at a charge of −4 and −6 a run didn't finish or didn't settle.", "The study goes on without counting those runs of the defect, so none of the numbers below is settled. That leaves no calculated state at a charge of −6, though one there may be stable. It may lie far lower, so any formation energy below may be far too high, and any charge beyond those that were calculated is a guess. As the Fermi level rises through the gap, the defect's charge goes from +2 to +1, then 0, then −1, then −3. (+2/+1) lies 1.22 eV above the valence-band top and 3.89 eV below the conduction-band bottom. (+1/0) lies 1.42 eV above the valence-band top and 3.69 eV below the conduction-band bottom. (0/−1) lies 1.90 eV above the valence-band top and 3.21 eV below the conduction-band bottom. (−1/−3) lies 2.56 eV above the valence-band top and 2.55 eV below the conduction-band bottom. It takes more than one electron at once (negative U), and there the charge −2 lies 0.35 eV higher.", "At a charge of −3, with one unpaired electron and 94% of the atoms' spin on two O, one Li atom nearby moves 3.9 Å, into the empty site, and then has 5 O at 1.92 to 2.06 Å, and two O have formed a bond of 1.34 Å. At a charge of −1, with one unpaired electron and 95% of the atoms' spin on three O, one O atom nearby moves 1.7 Å, into the empty site, and then has 2 O at 1.32 to 1.39 Å. At a charge of 0, with two unpaired electrons and 82% of the atoms' spin on four O, one O atom nearby moves 1.7 Å, into the empty site, and then has 2 O at 1.32 to 1.39 Å. At a charge of +1, with one unpaired electron and 74% of the atoms' spin on three O, one O atom nearby moves 1.7 Å, into the empty site, and then has 2 O at 1.39 to 1.42 Å, while one other O atom moves 1.0 Å, and 5 atoms have between them formed 3 O–O bonds of 1.39 to 1.42 Å. At a charge of +2, one O atom nearby moves 1.8 Å, into the empty site, and then has 2 O at 1.35 Å, while one other O atom moves 1.1 Å, and 5 atoms have between them formed 3 O–O bonds of 1.32 to 1.36 Å.", "Formation energy, not settled: 6.17 eV with the Fermi level in mid-gap (4.19 eV at the valence-band top and −1.49 eV at the conduction-band bottom), under the conditions of growth that favour the defect most, with a chemical potential, counted from the element at 0 K, of −5.98 eV for W, in equilibrium with O₂ gas at 1000 K and 1 bar and solid Li₂WO₄ from the Materials Project. Under the conditions that favour it least, it costs 4.34 eV more. Where the energy is below zero, the defect would form until it had moved the Fermi level.", "At a charge of −2 the defect can capture an electron from the conduction-band bottom, which frees 2.90 eV. Its luminescence isn't settled, since with the atoms held the charge of −3 didn't stay on the defect, so these numbers are only for information. The atoms then move, by 7.9 amu^½ Å in mass-weighted distance, and give 3.21 eV to phonons, which is more than that, so it gives off no light. By the forces that set off that motion, the phonons' mean energy is 13 meV, and so the Huang–Rhys factor is 242. The two states' parabolas cross 0.01 eV up, which is the classical barrier to capture without light. Any error in HSE06's gap passes into these energies. This capture is at the level (−2/−3), 2.21 eV above the valence-band top and 2.90 eV below the conduction-band bottom. That isn't among the levels above, since the state at a charge of −2 misses being stable by 0.35 eV where it comes nearest. In that state, one Li atom nearby moves 4.0 Å, into the empty site, and then has 5 O at 1.81 to 1.98 Å, and 3 atoms have between them formed 2 O–O bonds of 1.49 Å.", "At a charge of −4 and −6 at least one starting structure didn't settle, or rearranged the whole cell, and is left out. It didn't settle on every site, so a lower one may have been missed. At a charge of −4 or above, the vacancy's holes can bond the anions around it in many ways. So further starting structures brought those anions together, or moved one towards the empty site. The most promising new structures, if any, were also relaxed in r²SCAN, and count where it finds them clearly lower. A still lower one isn't ruled out.", "Each charge's spin was chosen at a k-point that splits degenerate levels, and in PBEsol unless another came close there, so a higher one may be the true one. At a charge of −3 it has in effect become Li on W's site beside a vacancy of Li. No barrier to that change was calculated, so a plain vacancy may persist, with other levels. Only the nearest neighbours are listed, so longer bonds may be left out.", "The remaining notes are on the crystal's structure and ground state.", "The crystal's relaxation moved far from the starting structure."], "on_the_method": {"known_error": "This sort of defect wasn't checked systematically, but donors' levels deeper than 0.1 eV were 0.4 eV from measured ones on average, and anion vacancies' 0.6 eV; formation energies were 0.5 eV off for Schottky and Frenkel pairs, nearly all in halides, and a like calculation of neutral oxygen vacancies was 0.8 eV off."}}, "run_times": {"this_property": ["Our DFT code, r²SCAN single point (22 atoms, 45 k-points): 18 s on 4 vCPUs (AMD EPYC).", "Our DFT code, HSE06 single point with band energies (22 atoms, 24 k-points, bands at 4 k-points): 87 s on 16 vCPUs (AMD EPYC).", "Our DFT code, r²SCAN single point with band energies (22 atoms, 72 k-points, bands at 4 k-points): 10 s on 16 vCPUs (AMD EPYC).", "Our DFT code, r²SCAN DFPT Γ-point phonons, permittivity and Born charges with their ground state (22 atoms, 45 k-points, further k-points of its own for the field's response): 45 s on 16 vCPUs (AMD EPYC).", "pydefect, finite-size charge corrections, 86 runs: 2 to 4 s each on 4 vCPUs (AMD EPYC), summing to 3.8 min.", "Its runs, timed or not, include those on the perfect crystal, and any on an element, but not those behind its hull of competing phases."]}}